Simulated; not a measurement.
{"formula": "Ta2NiTe7", "space_group": "C2/m", "property": "plasma frequency and Fermi velocity", "method": {"name": "r²SCAN+rVV10", "program": "The DFT code and BoltzTraP2 26.3.1", "known_error": "In our tests on 28 metals, its plasma frequencies missed the measured ones by 13% in the median and were mostly too high, most of all in the magnets Fe and FeSn, at 1.7 and 2.6 times the measured."}, "notes": ["BoltzTraP2 interpolated the bands from 2308 irreducible k-points. The sums over the Fermi surface are at 300 K, without spin–orbit coupling. The plasma frequency is Drude's, unscreened. All electrons are taken to have one mean free path λ, which isn't calculated. Correlations that make electrons heavier are left out."], "caution": "Some of these results are doubtful; see the notes after them.", "values": {"plasma_frequency_eV": 1.23, "rms_fermi_velocity_1e5_m_per_s": 3.31, "resistivity_times_mean_free_path_1e-16_ohm_m2": 116, "lowest_plasma_frequency_eV": 0.43, "highest_plasma_frequency_eV": 1.9, "resistivity_times_mean_free_path_along_best_axis_1e-16_ohm_m2": 50.3, "resistivity_times_mean_free_path_along_worst_axis_1e-16_ohm_m2": 749}, "structure": {"cell": {"a": 15.469, "b": 3.709, "c": 20.006, "beta": 110.09}, "sites": [["Ni", "4i", 0.1908, 0, 0.2027], ["Ta", "4i", 0.2698, 0, 0.9061], ["Ta", "4i", 0.3506, 0, 0.6045], ["Te", "4i", 0.0197, 0, 0.4147], ["Te", "4i", 0.0656, 0, 0.2873], ["Te", "4i", 0.1423, 0, 0.9845], ["Te", "4i", 0.2454, 0, 0.7029], ["Te", "4i", 0.2976, 0, 0.447], ["Te", "4i", 0.3463, 0, 0.1803], ["Te", "4i", 0.4191, 0, 0.8683]], "relaxed_in": "r²SCAN+rVV10", "starting_structure": "a calculated one from the Open Quantum Materials Database"}, "ground_state": {"method": "r²SCAN+rVV10", "program": "dft", "energy_above_hull_meV_per_atom": 20, "magnetic_order": "none"}, "notes_on_the_results": {"notes": ["The plasma frequency is 1.90 eV along b, 0.88 at 2° from a and 0.43 at 2° from the normal to the ab plane, with a root mean square of 1.23. On their own k-mesh, these sums have 0.14 states per eV and atom at the Fermi level.", "The resistivity times λ is 50.3 × 10⁻¹⁶ Ω m² along b, 217 at 2° from a and 749 at 2° from the normal to the ab plane, with a harmonic mean of 116.", "In this method it has few carriers, whose number rests on a slight overlap of the bands, so these figures are only rough."]}, "run_times": {"this_property": ["r²SCAN+rVV10 single point with band energies, 12 runs (20 atoms, 96 k-points): from 60 s (bands at 121 k-points) to 3.3 min (bands at 769 k-points) on 16 vCPUs, summing to 23 min.", "BoltzTraP2, band interpolation and Boltzmann transport, 5 runs (20 atoms, 8 bands): from 2 s (48 irreducible k-points) to 25 s (2,308 irreducible k-points) on 4 vCPUs (AMD EPYC), summing to 38 s.", "Together these used 6.3 vCPU-hours."]}}